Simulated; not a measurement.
{"series": "Wet etching of SiH₃–NHSiH₃, with 3 further water molecules", "what_changes": "the etchant", "about": "These values are gathered from the members' own records, and the series may have further members that aren't given here. A pair of members is compared in the methods that have both. The methods disagree on it if two put it in opposite orders, each by more than any stated margin, and it's otherwise too close to tell if one is within that margin. Signs are counted likewise. A percentage is null where the mean size is within the margin. Agreement between methods doesn't show that they're right.", "quantities": [{"quantity": "the free-energy barrier at 25 °C, in kJ/mol, as the largest rise from the separate reactants, their complex or an intermediate", "methods_and_checks": ["Each cluster is a free molecule, whose name gives the bond that breaks after a dash, or as atoms 1 and 2 of its SMILES, and one step's rate isn't a film's etch rate. The functionals' values are def2-TZVPD single points by PySCF 2.15.1, in SMD water unless another continuum is named, on B3LYP-D4's structures, which a learned potential proposed, and with B3LYP-D4's vibrations. Any CCSD(T) is Psi4 1.11's DLPNO, with MP2's correction to the basis limit and ωB97M-V's solvation. The separate reactants are the cluster alone, and the etchant with its waters, each at 1 mol/L but for water, which is pure. Every method's barrier is along the path whose top is the lowest found by ωB97M-V, though it may start from a minimum beside that path, and every method's highest free energy is on that same path, which needn't be the lowest by the other methods. These calculations missed their check against measurements. ωB97M-V's barriers are 13 kJ/mol (17%) off on average for molecules in water, and order 49 of 53 clearly different pairs rightly, but its differences are about as far off as the measured ones are large. Against films' etch rates it's 27 kJ/mol (30%) off for Si, Ge and their compounds, and 44 (54%) too low for metals' oxides. It orders only 24 of 35 clear pairs of films rightly, and wrongly makes nitride faster than silica in dilute HF, and Ge slower than Si in H₂O₂.", {"for": ["OH⁻", "H₃O⁺ (hydrolysis)", "water, helped by H₃PO₄"], "about": "Water's own path also runs in such a bath, so a barrier above water's doesn't mean that this etchant slows the step."}], "members": [{"member": "water", "note": "Associative. Its record lists a doubt.", "ωB97M-V": 99.1, "PBE0-D3(BJ)": 90.0, "r²SCAN-D4": 86.5, "LC-ωPBE-D3(BJ)": 92.3, "CCSD(T)": 110.4, "ωB97M-V in C-PCM": 102.5}, {"member": "OH⁻", "note": "Associative. Its record lists a doubt.", "ωB97M-V": 42.8, "PBE0-D3(BJ)": 45.4, "r²SCAN-D4": 38.5, "LC-ωPBE-D3(BJ)": 48.3, "CCSD(T)": 48.4, "ωB97M-V in C-PCM": 42.3}, {"member": "H₃O⁺ (hydrolysis)", "note": "Associative. Its record lists a doubt.", "ωB97M-V": 38.9, "PBE0-D3(BJ)": 38.2, "r²SCAN-D4": 42.2, "LC-ωPBE-D3(BJ)": 38.0, "CCSD(T)": 36.1, "ωB97M-V in C-PCM": 32.0}, {"member": "HF", "note": "Associative.", "ωB97M-V": 58.2, "PBE0-D3(BJ)": 59.4, "r²SCAN-D4": 57.5, "LC-ωPBE-D3(BJ)": 56.6, "CCSD(T)": 64.0, "ωB97M-V in C-PCM": 65.6}, {"member": "F⁻", "note": "Associative. Its record lists a doubt.", "ωB97M-V": 78.0, "PBE0-D3(BJ)": 80.7, "r²SCAN-D4": 72.8, "LC-ωPBE-D3(BJ)": 85.5, "CCSD(T)": 81.0, "ωB97M-V in C-PCM": 80.3}, {"member": "HF₂⁻", "note": "Associative.", "ωB97M-V": 54.5, "PBE0-D3(BJ)": 53.9, "r²SCAN-D4": 45.2, "LC-ωPBE-D3(BJ)": 57.0, "CCSD(T)": 62.5, "ωB97M-V in C-PCM": 58.6}, {"member": "H₃PO₄", "note": "Associative. Its record lists a doubt.", "ωB97M-V": 54.0, "PBE0-D3(BJ)": 53.1, "r²SCAN-D4": 52.7, "LC-ωPBE-D3(BJ)": 53.6, "ωB97M-V in C-PCM": 58.1}, {"member": "water, helped by H₃PO₄", "note": "Associative.", "ωB97M-V": 50.3, "PBE0-D3(BJ)": 51.7, "r²SCAN-D4": 51.0, "LC-ωPBE-D3(BJ)": 48.9, "ωB97M-V in C-PCM": 56.0}], "agreement": {"margin": 4.0, "all methods": {"on_each_member's_sign": {"agree": 8, "disagree": 0}, "on_each_pair's_order": {"agree": 20, "disagree": 1, "too_close_to_tell": 7}}, "PBE0-D3(BJ) against ωB97M-V": {"on_each_member's_sign": {"agree": 8, "disagree": 0}, "on_each_pair's_order": {"agree": 23, "disagree": 0, "too_close_to_tell": 5}, "mean_difference": -0.425, "mean_absolute_difference_as_percent_of_the_mean_size": 4.0, "mean_absolute_difference_in_changes_between_members_as_percent_of_their_mean_size": 17.4}, "r²SCAN-D4 against ωB97M-V": {"on_each_member's_sign": {"agree": 8, "disagree": 0}, "on_each_pair's_order": {"agree": 22, "disagree": 1, "too_close_to_tell": 5}, "mean_difference": -3.67, "mean_absolute_difference_as_percent_of_the_mean_size": 7.9, "mean_absolute_difference_in_changes_between_members_as_percent_of_their_mean_size": 28.6}, "LC-ωPBE-D3(BJ) against ωB97M-V": {"on_each_member's_sign": {"agree": 8, "disagree": 0}, "on_each_pair's_order": {"agree": 22, "disagree": 0, "too_close_to_tell": 6}, "mean_difference": 0.55, "mean_absolute_difference_as_percent_of_the_mean_size": 5.6, "mean_absolute_difference_in_changes_between_members_as_percent_of_their_mean_size": 23.8}, "ωB97M-V in C-PCM against ωB97M-V": {"on_each_member's_sign": {"agree": 8, "disagree": 0}, "on_each_pair's_order": {"agree": 23, "disagree": 0, "too_close_to_tell": 5}, "mean_difference": 2.45, "mean_absolute_difference_as_percent_of_the_mean_size": 7.2, "mean_absolute_difference_in_changes_between_members_as_percent_of_their_mean_size": 22.1}, "CCSD(T) against ωB97M-V": {"on_each_member's_sign": {"agree": 6, "disagree": 0}, "on_each_pair's_order": {"agree": 13, "disagree": 0, "too_close_to_tell": 2}, "mean_difference": 5.15, "mean_absolute_difference_as_percent_of_the_mean_size": 9.8, "mean_absolute_difference_in_changes_between_members_as_percent_of_their_mean_size": 20.9}}}, {"quantity": "the path's highest free energy above the separate reactants at 25 °C, in kJ/mol", "methods_and_checks": ["Each cluster is a free molecule, whose name gives the bond that breaks after a dash, or as atoms 1 and 2 of its SMILES, and one step's rate isn't a film's etch rate. The functionals' values are def2-TZVPD single points by PySCF 2.15.1, in SMD water unless another continuum is named, on B3LYP-D4's structures, which a learned potential proposed, and with B3LYP-D4's vibrations. Any CCSD(T) is Psi4 1.11's DLPNO, with MP2's correction to the basis limit and ωB97M-V's solvation. The separate reactants are the cluster alone, and the etchant with its waters, each at 1 mol/L but for water, which is pure. Every method's barrier is along the path whose top is the lowest found by ωB97M-V, though it may start from a minimum beside that path, and every method's highest free energy is on that same path, which needn't be the lowest by the other methods. These calculations missed their check against measurements. ωB97M-V's barriers are 13 kJ/mol (17%) off on average for molecules in water, and order 49 of 53 clearly different pairs rightly, but its differences are about as far off as the measured ones are large. Against films' etch rates it's 27 kJ/mol (30%) off for Si, Ge and their compounds, and 44 (54%) too low for metals' oxides. It orders only 24 of 35 clear pairs of films rightly, and wrongly makes nitride faster than silica in dilute HF, and Ge slower than Si in H₂O₂.", {"for": ["OH⁻", "H₃O⁺ (hydrolysis)", "water, helped by H₃PO₄"], "about": "Water's own path also runs in such a bath, so a barrier above water's doesn't mean that this etchant slows the step."}], "members": [{"member": "water", "ωB97M-V": 99.1, "PBE0-D3(BJ)": 90.0, "r²SCAN-D4": 86.5, "LC-ωPBE-D3(BJ)": 92.3, "CCSD(T)": 110.4, "ωB97M-V in C-PCM": 102.5}, {"member": "OH⁻", "ωB97M-V": 42.8, "PBE0-D3(BJ)": 45.4, "r²SCAN-D4": 38.5, "LC-ωPBE-D3(BJ)": 48.3, "CCSD(T)": 48.4, "ωB97M-V in C-PCM": 42.3}, {"member": "H₃O⁺ (hydrolysis)", "ωB97M-V": 38.9, "PBE0-D3(BJ)": 38.2, "r²SCAN-D4": 42.2, "LC-ωPBE-D3(BJ)": 38.0, "CCSD(T)": 36.1, "ωB97M-V in C-PCM": 32.0}, {"member": "HF", "ωB97M-V": 58.2, "PBE0-D3(BJ)": 59.4, "r²SCAN-D4": 57.5, "LC-ωPBE-D3(BJ)": 56.6, "CCSD(T)": 64.0, "ωB97M-V in C-PCM": 65.6}, {"member": "F⁻", "ωB97M-V": 78.0, "PBE0-D3(BJ)": 80.7, "r²SCAN-D4": 72.8, "LC-ωPBE-D3(BJ)": 85.5, "CCSD(T)": 81.0, "ωB97M-V in C-PCM": 80.3}, {"member": "HF₂⁻", "ωB97M-V": 54.5, "PBE0-D3(BJ)": 53.9, "r²SCAN-D4": 45.2, "LC-ωPBE-D3(BJ)": 57.0, "CCSD(T)": 62.5, "ωB97M-V in C-PCM": 58.6}, {"member": "H₃PO₄", "ωB97M-V": 54.0, "PBE0-D3(BJ)": 53.1, "r²SCAN-D4": 52.7, "LC-ωPBE-D3(BJ)": 53.6, "ωB97M-V in C-PCM": 58.1}, {"member": "water, helped by H₃PO₄", "ωB97M-V": 50.3, "PBE0-D3(BJ)": 51.7, "r²SCAN-D4": 51.0, "LC-ωPBE-D3(BJ)": 48.9, "ωB97M-V in C-PCM": 56.0}], "agreement": {"margin": 4.0, "all methods": {"on_each_member's_sign": {"agree": 8, "disagree": 0}, "on_each_pair's_order": {"agree": 20, "disagree": 1, "too_close_to_tell": 7}}, "PBE0-D3(BJ) against ωB97M-V": {"on_each_member's_sign": {"agree": 8, "disagree": 0}, "on_each_pair's_order": {"agree": 23, "disagree": 0, "too_close_to_tell": 5}, "mean_difference": -0.425, "mean_absolute_difference_as_percent_of_the_mean_size": 4.0, "mean_absolute_difference_in_changes_between_members_as_percent_of_their_mean_size": 17.4}, "r²SCAN-D4 against ωB97M-V": {"on_each_member's_sign": {"agree": 8, "disagree": 0}, "on_each_pair's_order": {"agree": 22, "disagree": 1, "too_close_to_tell": 5}, "mean_difference": -3.67, "mean_absolute_difference_as_percent_of_the_mean_size": 7.9, "mean_absolute_difference_in_changes_between_members_as_percent_of_their_mean_size": 28.6}, "LC-ωPBE-D3(BJ) against ωB97M-V": {"on_each_member's_sign": {"agree": 8, "disagree": 0}, "on_each_pair's_order": {"agree": 22, "disagree": 0, "too_close_to_tell": 6}, "mean_difference": 0.55, "mean_absolute_difference_as_percent_of_the_mean_size": 5.6, "mean_absolute_difference_in_changes_between_members_as_percent_of_their_mean_size": 23.8}, "ωB97M-V in C-PCM against ωB97M-V": {"on_each_member's_sign": {"agree": 8, "disagree": 0}, "on_each_pair's_order": {"agree": 23, "disagree": 0, "too_close_to_tell": 5}, "mean_difference": 2.45, "mean_absolute_difference_as_percent_of_the_mean_size": 7.2, "mean_absolute_difference_in_changes_between_members_as_percent_of_their_mean_size": 22.1}, "CCSD(T) against ωB97M-V": {"on_each_member's_sign": {"agree": 6, "disagree": 0}, "on_each_pair's_order": {"agree": 13, "disagree": 0, "too_close_to_tell": 2}, "mean_difference": 5.15, "mean_absolute_difference_as_percent_of_the_mean_size": 9.8, "mean_absolute_difference_in_changes_between_members_as_percent_of_their_mean_size": 20.9}}}, {"quantity": "the free energy of the whole reaction with the neutral reagent, between separate molecules with no explicit water at 25 °C, in kJ/mol", "methods_and_checks": ["Each cluster is a free molecule, whose name gives the bond that breaks after a dash, or as atoms 1 and 2 of its SMILES, and one step's rate isn't a film's etch rate. The functionals' values are def2-TZVPD single points by PySCF 2.15.1, in SMD water unless another continuum is named, on B3LYP-D4's structures, which a learned potential proposed, and with B3LYP-D4's vibrations. Any CCSD(T) is Psi4 1.11's DLPNO, with MP2's correction to the basis limit and ωB97M-V's solvation. The separate reactants are the cluster alone, and the etchant with its waters, each at 1 mol/L but for water, which is pure.", "Against eight measured equilibria, ωB97M-V's net reactions are 28 kJ/mol (109%) too favourable for the four in which HF replaces a borate's OH, and 6 (47%) off on average for the rest.", {"for": ["HF"], "about": "Against the NBS tables (Wagman et al., J. Phys. Chem. Ref. Data 11, Suppl. 2, 1982), ωB97M-V in SMD hydrates a lone HF 14 kJ/mol (43%) too weakly, and a water 4 kJ/mol (16%) too strongly, which by itself makes the side with HF too high."}], "members": [{"member": "water", "ωB97M-V": -29.9, "PBE0-D3(BJ)": -26.4, "r²SCAN-D4": -31.8, "LC-ωPBE-D3(BJ)": -26.0, "CCSD(T)": -27.7, "ωB97M-V in C-PCM": -34.2}, {"member": "HF", "ωB97M-V": -62.2, "PBE0-D3(BJ)": -56.7, "r²SCAN-D4": -65.0, "LC-ωPBE-D3(BJ)": -57.3, "CCSD(T)": -60.4, "ωB97M-V in C-PCM": -63.7}, {"member": "H₃PO₄", "ωB97M-V": -27.4, "PBE0-D3(BJ)": -24.1, "r²SCAN-D4": -27.1, "LC-ωPBE-D3(BJ)": -25.8, "CCSD(T)": -27.9, "ωB97M-V in C-PCM": -30.6}], "agreement": {"margin": 4.0, "all methods": {"on_each_member's_sign": {"agree": 3, "disagree": 0}, "on_each_pair's_order": {"agree": 2, "disagree": 0, "too_close_to_tell": 1}}, "PBE0-D3(BJ) against ωB97M-V": {"on_each_member's_sign": {"agree": 3, "disagree": 0}, "on_each_pair's_order": {"agree": 2, "disagree": 0, "too_close_to_tell": 1}, "mean_difference": 4.1, "mean_absolute_difference_as_percent_of_the_mean_size": 10.3, "mean_absolute_difference_in_changes_between_members_as_percent_of_their_mean_size": 6.3}, "r²SCAN-D4 against ωB97M-V": {"on_each_member's_sign": {"agree": 3, "disagree": 0}, "on_each_pair's_order": {"agree": 2, "disagree": 0, "too_close_to_tell": 1}, "mean_difference": -1.47, "mean_absolute_difference_as_percent_of_the_mean_size": 4.2, "mean_absolute_difference_in_changes_between_members_as_percent_of_their_mean_size": 8.9}, "LC-ωPBE-D3(BJ) against ωB97M-V": {"on_each_member's_sign": {"agree": 3, "disagree": 0}, "on_each_pair's_order": {"agree": 2, "disagree": 0, "too_close_to_tell": 1}, "mean_difference": 3.47, "mean_absolute_difference_as_percent_of_the_mean_size": 8.7, "mean_absolute_difference_in_changes_between_members_as_percent_of_their_mean_size": 9.5}, "CCSD(T) against ωB97M-V": {"on_each_member's_sign": {"agree": 3, "disagree": 0}, "on_each_pair's_order": {"agree": 2, "disagree": 0, "too_close_to_tell": 1}, "mean_difference": 1.17, "mean_absolute_difference_as_percent_of_the_mean_size": 3.8, "mean_absolute_difference_in_changes_between_members_as_percent_of_their_mean_size": 7.8}, "ωB97M-V in C-PCM against ωB97M-V": {"on_each_member's_sign": {"agree": 3, "disagree": 0}, "on_each_pair's_order": {"agree": 2, "disagree": 0, "too_close_to_tell": 1}, "mean_difference": -3.0, "mean_absolute_difference_as_percent_of_the_mean_size": 7.5, "mean_absolute_difference_in_changes_between_members_as_percent_of_their_mean_size": 8.0}}}]}